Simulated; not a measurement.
{"formula": "Co2NiPt", "space_group": "P4/mmm", "property": "relaxed structure and formation energy", "method": {"name": "r²SCAN", "program": "dft", "known_error": "On magnetic metals in our tests, it missed measured formation enthalpies by 0.08 eV per atom and volumes by 2% on average. Its competing phases and elements may have used any of our builds. Put on one zero, their energies agreed within 0.13 meV per atom in nine of ten, but about one magnetic run in fifty ended in another state."}, "notes": ["A learned potential took the relaxation's first steps, and DFT finished it. No distortion of lower symmetry was looked for, except any that an order of spins or orbitals brings, so the crystal may be unstable against one.", "The values with spin–orbit coupling rest on a further run, with no atom moved and the spins started along c. All the others leave it out.", "The hull is built from a list of measured and predicted phases of these elements, in the same method. Most of those were relaxed by a learned potential and then loosely by DFT, which in a few left the potential's cell as it was.", "In our tests the cohesive energies of 22 transition metals missed by 0.4 eV per atom on average, and a compound carries its elements' errors in proportion.", "The states at the Fermi level are averaged over about 0.1 eV.", "The formation energy is relative to ferromagnetic fcc Co (lower in r²SCAN than its usual form), ferromagnetic fcc Ni and fcc Pt.", "r²SCAN puts the magnetic metals Cr, Fe and Co too low in energy beside many of their compounds, so one that has been made can seem unstable, most of all where that element is among its competing phases. In our tests, the formation energies of CoSb, Co₂P, Zr₂Co, HfCo₂, FeGe, FeSi and Cr₃Si lay about 0.1 to 0.2 eV per atom above measured ones, but those of Pt's alloys with Cr or Fe (CrPt₃, FePt, FePt₃ and Fe₃Pt) lay about as far below.", "r²SCAN can give a metal moments that are too large, or that the real one lacks, and can choose the wrong order."], "structure": {"cell": {"a": 3.593, "c": 3.732}, "sites": [["Co", "2e", 0, 0.5, 0.5], ["Ni", "1a", 0, 0, 0], ["Pt", "1c", 0.5, 0.5, 0]], "relaxed_in": "r²SCAN", "before_relaxation": {"source": "a calculated one from the Alexandria database", "space_group": "P4/mmm", "cell": {"a": 3.641, "c": 3.714}, "sites": [["Co", "2e", 0, 0.5, 0.5], ["Ni", "1a", 0, 0, 0], ["Pt", "1c", 0.5, 0.5, 0]]}}, "values": {"formation_energy_eV_per_atom": -0.101, "energy_above_hull_meV_per_atom": 16, "cohesive_energy_eV_per_atom": 5.05, "band_gap_eV": 0.0, "states_at_fermi_level_per_eV_per_atom": 0.67, "unenhanced_sommerfeld_coefficient_mJ_per_K2_per_mol_of_atoms": 1.57, "density_g_per_cm3": 12.81, "volume_Å3_per_atom": 12.04, "magnetic_order": "ferromagnetic", "kind_of_order_is_decided_in_this_method": true, "net_moment_μB_per_formula_unit": 5.14, "formation_energy_with_spin_orbit_eV_per_atom": -0.098, "band_gap_with_spin_orbit_eV": 0.0, "states_at_fermi_level_with_spin_orbit_per_eV_per_atom": 0.69, "dimensions_of_bonding": 3, "is_polar": false, "nearest_neighbours_Å": {"Co–Co": 2.54, "Ni–Pt": 2.54}, "neighbours": {"Co": "4 Co at 2.54 Å, 4 Ni at 2.59 Å and 4 Pt at 2.59 Å [cuboctahedron]", "Ni": "4 Pt at 2.54 Å and 8 Co at 2.59 Å [cuboctahedron]", "Pt": "4 Ni at 2.54 Å and 8 Co at 2.59 Å [cuboctahedron]"}, "shortest_distances_of_other_pairs_Å": {"Ni–Ni": 3.59, "Pt–Pt": 3.59}, "lowest_mixture_of_other_formulas": [{"formula": "Co3Pt", "space_group": "P6_3/mmc", "share_of_atoms": 0.667, "formation_energy_eV_per_atom": -0.117, "structure_is_from": "the Materials Project"}, {"formula": "Ni3Pt", "space_group": "Pm-3m", "share_of_atoms": 0.333, "formation_energy_eV_per_atom": -0.09, "structure_is_from": "the Materials Project"}], "energy_above_that_mixture_meV_per_atom": 7}, "notes_on_the_results": {"notes": ["The crystal lies 16 meV per atom above another structure of this formula, one from our own calculations in space group Cmcm. That structure has a formation energy of −0.117 eV per atom and 12.0 Å³ per atom, and is listed with 8 atoms in its primitive cell. On its own mesh of k-points, that structure's gap is zero in r²SCAN."]}, "run_times": {"relaxation_and_ground_state": ["The learned potential PET-OMat, first guess at the structure, which DFT may not use (4 atoms): 10 s on 4 vCPUs (AMD EPYC).", "r²SCAN single point, 15 runs: from 5 s (4 atoms, 640 k-points, light settings) to 29 s (8 atoms, 968 k-points, spin-polarised) on 4 vCPUs (AMD EPYC), summing to 3.1 min.", "r²SCAN single point (16 atoms, 256 k-points, spin-polarised, light settings): 18 s on 16 vCPUs (AMD EPYC).", "r²SCAN relaxation (4 atoms, 700 k-points, spin-polarised, 5 steps): 12 s on 4 vCPUs (AMD EPYC).", "r²SCAN relaxation, 3 runs (spin-polarised): from 11 s (8 atoms, 384 k-points, 5 steps) to 17 s (4 atoms, 4,312 k-points, 6 steps) on 16 vCPUs (AMD EPYC), summing to 43 s.", "r²SCAN single point with band energies (4 atoms, 4,312 k-points, bands at 370 k-points, spin-polarised): 15 s on 16 vCPUs (AMD EPYC).", "r²SCAN single point with density of states (4 atoms, 2,916 k-points, spin-polarised): 27 s on 4 vCPUs (AMD EPYC).", "r²SCAN+SOC single point with density of states (4 atoms, 2,916 k-points): 26 s on 16 vCPUs (AMD EPYC).", "Together these used 43 vCPU-minutes."]}}